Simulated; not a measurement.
{"formula": "Ba2Au5Al5", "space_group": "Amm2", "property": "electric field gradients and quadrupole couplings", "method": {"name": "r²SCAN", "program": "dft", "known_error": "These runs use's own PAW data, which differ from the ground state's."}, "notes": ["The gradients are for atoms at rest. Vzz is the tensor's principal value of largest size. A coupling is the size of eQVzz/h, for the isotope's tabulated quadrupole moment Q (Stone, IAEA, INDC(NDS)-0833, 2021). A site's number counts its element's sites in the structure's order.", "Spin–orbit coupling is left out, which can move the gradients at and beside Au. In our tests it moved some heavy elements' by next to nothing, and Bi's in Bi₂Se₃ by over half."], "caution": "Some of these results are doubtful; see the notes after them.", "structure": {"cell": {"a": 5.553, "b": 11.03, "c": 8.402}, "sites": [["Ba", "2a", 0, 0, 0], ["Ba", "2b", 0.5, 0, 0.3276], ["Au", "2a", 0, 0, 0.596], ["Au", "4d", 0, 0.1942, 0.3598], ["Au", "4e", 0.5, 0.1897, 0.9289], ["Al", "2b", 0.5, 0, 0.7469], ["Al", "8f", 0.2489, 0.2016, 0.6446]], "relaxed_in": "r²SCAN", "starting_structure": "a calculated one, made by putting other elements into a structure from the Materials Project or the Crystallography Open Database and relaxing it with the learned potential PET-OMat"}, "values": {"sites": {"Ba1": {"Vzz_1e21_V_per_m2": -6.5, "asymmetry": 0.67, "isotope": "137Ba", "quadrupole_coupling_size_MHz": 37.1, "highest_NQR_line_MHz": 19.9}, "Ba2": {"Vzz_1e21_V_per_m2": -8.12, "asymmetry": 0.59, "isotope": "137Ba", "quadrupole_coupling_size_MHz": 46.4, "highest_NQR_line_MHz": 24.5}, "Au1": {"Vzz_1e21_V_per_m2": 13.0, "asymmetry": 0.56, "Vzz_axis": "along c", "isotope": "197Au", "quadrupole_coupling_size_MHz": 172, "highest_NQR_line_MHz": 90.5}, "Au2": {"Vzz_1e21_V_per_m2": 26.2, "asymmetry": 0.71, "Vzz_axis": "at 81° to its shortest bond (to Al)", "isotope": "197Au", "quadrupole_coupling_size_MHz": 347, "highest_NQR_line_MHz": 187}, "Au3": {"Vzz_1e21_V_per_m2": -20.4, "asymmetry": 0.88, "Vzz_axis": "at 33° to its shortest bond (to Al)", "isotope": "197Au", "quadrupole_coupling_size_MHz": 270, "highest_NQR_line_MHz": 152}, "Al1": {"Vzz_1e21_V_per_m2": 2.32, "asymmetry": 0.64, "isotope": "27Al", "quadrupole_coupling_size_MHz": 8.22, "highest_NQR_line_MHz": 2.31}, "Al2": {"Vzz_1e21_V_per_m2": -1.3, "asymmetry": 0.71, "isotope": "27Al", "quadrupole_coupling_size_MHz": 4.62, "highest_NQR_line_MHz": 1.28}}}, "ground_state": {"method": "r²SCAN", "program": "dft", "energy_above_hull_meV_per_atom": 0, "magnetic_order": "none"}, "notes_on_the_results": {"notes": ["By Löwdin's projections in the DFT code, Au1's d orbitals hold 9.59 electrons, and dxy + dx²−y² − (dxz + dyz)/2 − dz² is −0.10, with z along the axis of Vzz; Au2's d orbitals hold 9.63 electrons, and dxy + dx²−y² − (dxz + dyz)/2 − dz² is −0.09, with z along the axis of Vzz; Au3's d orbitals hold 9.60 electrons, and dxy + dx²−y² − (dxz + dyz)/2 − dz² is +0.09, with z along the axis of Vzz. These counts move charge from anions to cations, so they compare only between sites with like neighbours, and to about 0.03 electron. A positive imbalance makes Vzz more positive, but uneven p orbitals, which aren't counted, often outweigh it.", "The gradient at Au1, Au2 and Au3 is less sure than the known error says. Those of linear gold(I) were 11 to 38% too small, and those of square-planar gold(III) up to 1.9 mm/s off, most of all where the measured one is near zero.", "At Ba1, Ba2, Al1 and Al2, a coarser mesh of k-points may change the gradient by up to a quarter, or by 0.04 × 10²¹ V/m² where it is small.", "Where the asymmetry is near 1, Vzz's sign and axis say little."]}, "run_times": {"this_property": ["r²SCAN single point with electric field gradients (12 atoms, 720 k-points): 71 s on 4 vCPUs (Intel Xeon).", "r²SCAN single point with electric field gradients on a coarser k-mesh as a check (12 atoms, 360 k-points): 1.7 min on 4 vCPUs (Intel Xeon).", "r²SCAN single point (12 atoms, 360 k-points): 28 s on 16 vCPUs (AMD EPYC).", "Together these used 19 vCPU-minutes."]}}